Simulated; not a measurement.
{"formula": "Sr3Mg6In5", "space_group": "Immm", "property": "electron–phonon coupling and superconductivity", "method": {"name": "Harmonic phonons and their coupling to the electrons by linear response in r²SCAN, without spin–orbit coupling, and then the isotropic Eliashberg equations, with an assumed μ* of 0.13, the conventional value (arXiv:cond-mat/9604124), which we take at the phonons' root mean square energy", "program": "dft", "known_error": "In our tests on 39 superconductors it gave 0.3 to 5.5 times the measured transition temperature, and typically 1.3 times, on 20 its λ was typically 1.5 times the value inferred from experiment, and a few metals that hardly superconduct, or don't, got transitions of up to 12 K."}, "notes": ["The mesh of phonons stands for a supercell 15 Å wide. The electrons' smearing of 0.4 eV, with which the phonons were calculated, can hide a weak charge-density wave. For the sums over the Fermi surface, the phonons and their coupling were interpolated onto a much denser mesh.", "Our own script gets the gap at 0 K, which is Δ and not 2Δ, from the isotropic transition by Mitrović's fit, the coherence length from that gap, and the penetration depth from λ and the plasma energy, as means over directions for a crystal without defects."], "caution": "Some of these results are doubtful; see the notes after them.", "values": {"electron_phonon_coupling_lambda": 0.57, "lambda_by_the_element_that_moves": {"Sr": 0.12, "Mg": 0.17, "In": 0.28}, "three_lowest_branches_share_of_lambda_percent": 23, "most_strongly_coupled_share_of_the_zone_that_gives_half_of_lambda_percent": 45, "superconducting_temperature_K": 1.3, "superconducting_temperature_at_other_mu_star_K": {"0.10": 2.0, "0.16": 0.8}, "superconducting_temperature_anisotropic_K": 1.5, "superconducting_temperature_by_mcmillans_formula_K": 1.6, "superconducting_temperature_by_allen_and_dynes_formula_K": 1.6, "superconducting_gap_meV": 0.2, "gap_spread_percent": 40, "london_penetration_depth_nm": 72, "coherence_length_nm": 310, "sommerfeld_coefficient_with_phonon_enhancement_mJ_per_K2_per_mol_of_formula_units": 28, "states_of_both_spins_at_fermi_level_per_eV_per_atom": 0.55, "plasma_energy_eV": 3.4, "root_mean_square_fermi_speed_1e6_m_per_s": 0.47, "coupling_weighted_logarithmic_mean_phonon_energy_meV": 9.9, "coupling_weighted_root_mean_square_phonon_energy_meV": 14, "lambda_times_mean_square_phonon_energy_meV2": 110, "phonon_energy_below_which_half_of_lambda_lies_meV": 9.3, "highest_phonon_energy_meV": 31}, "structure": {"cell": {"a": 4.962, "b": 10.586, "c": 14.588}, "sites": [["Sr", "2a", 0, 0, 0], ["Sr", "4i", 0, 0, 0.2878], ["Mg", "4h", 0, 0.18, 0.5], ["Mg", "8l", 0, 0.2834, 0.1445], ["In", "2d", 0.5, 0, 0.5], ["In", "8l", 0, 0.362, 0.3463]], "relaxed_in": "r²SCAN", "starting_structure": "a calculated one from the Alexandria database"}, "ground_state": {"method": "r²SCAN", "program": "dft", "energy_above_hull_meV_per_atom": 4, "magnetic_order": "none"}, "notes_on_the_results": {"notes": ["The density of states is averaged over much less than 0.1 eV, and a mean over that range differs from it.", "The anisotropic transition temperature is from equations that let the gap vary over the Fermi surface, and follow the density of states away from the Fermi level. At a quarter of that temperature, the middle 90% of the states at the Fermi level have gaps of 0.18 to 0.27 meV, a spread of 40% of their mean.", "With an eighth of the points on the mesh for the Fermi surface, λ comes out within 1%, and the transition within 0.1 K. The full mesh's density of states is within 3% of the converged one. The phonons' own mesh wasn't refined. The phonons were calculated directly at none of the wavevectors that would double the primitive cell, so an instability there could be missed.", "The Fermi level lies on a narrow peak, where the density of states is 33% above its mean over about 0.2 eV either way. The smeared phonons don't feel that peak, and scattering would wash it out, so λ may be too high."]}, "run_times": {"this_property": ["r²SCAN single point (14 atoms, 45 k-points): 12 s on 4 vCPUs (Intel Xeon).", "r²SCAN single point (14 atoms, 288 k-points): 15 s on 16 vCPUs (Intel Xeon).", "r²SCAN relaxation (14 atoms, 96 k-points, 3 steps): 10 s on 16 vCPUs (Intel Xeon).", "r²SCAN DFPT electron–phonon coupling with its ground state, Boltzmann resistivity and Eliashberg equations (14 atoms, 72 k-points, 9-point q-mesh, 1,944-point fine k- and q-mesh): 78 min on 60 vCPUs (Intel Xeon).", "Together these used 78 vCPU-hours."]}}